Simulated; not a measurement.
{"formula": "SrLaMgRuO6", "space_group": "Pc", "property": "band gap", "method": {"name": "HSE06, without phonons or spin–orbit coupling", "program": "dft", "known_error": "In our one test on a magnet of a 4d or 5d metal HSE06's gap was about 2 eV wider than the measured one, and in 44 magnetic insulators of 3d metals it missed by 0.7 eV on average."}, "notes": ["Whether the gap is direct is judged in the zone of the magnetic cell, which is twice as large as the crystal's primitive cell and folds its bands.", "Excitations within a partly filled d shell can absorb light far below this gap.", "The remaining notes are on the crystal's structure and ground state.", "r²SCAN can choose the wrong magnetic order, or give one to a crystal that really has none."], "caution": "The crystal's structure or ground state is in some doubt; see the notes after the results.", "values": {"band_gap_eV": 2.74, "gap_type": "direct", "least_direct_gap_eV": 2.74}, "structure": {"cell": {"a": 5.578, "b": 5.581, "c": 9.638, "beta": 125.26}, "sites": [["Sr", "2a", 0, 0.2258, 0], ["La", "2a", 0.4902, 0.2804, 0.5006], ["Mg", "2a", 0.7459, 0.2472, 0.2502], ["Ru", "2a", 0.2462, 0.2494, 0.75], ["O", "2a", 0.0103, 0.4689, 0.7818], ["O", "2a", 0.0745, 0.0278, 0.2865], ["O", "2a", 0.4304, 0.4816, 0.2159], ["O", "2a", 0.485, 0.0398, 0.713], ["O", "2a", 0.5471, 0.2641, 0.9928], ["O", "2a", 0.9294, 0.2413, 0.5064]], "relaxed_in": "r²SCAN", "starting_structure": "a calculated one from the Materials Project"}, "ground_state": {"method": "r²SCAN", "program": "dft", "energy_above_hull_meV_per_atom": 0, "band_gap_eV": 1.47, "magnetic_order": "antiferromagnetic"}, "notes_on_the_results": {"notes": ["The remaining notes are on the crystal's structure and ground state.", "The ground state leaves out spin–orbit coupling, which is strong on Ru, and can change or remove the moments, and with them the order and any gap."]}, "run_times": {"this_property": ["HSE06 single point with band energies (40 atoms, 16 k-points, bands at 5 k-points, spin-polarised): 4.1 min on 32 vCPUs (Intel Xeon)."]}}